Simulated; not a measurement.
{"formula": "C10H10Li2O8S2", "space_group": "P2_1/c", "property": "spin–orbit splittings at the band edges", "method": {"name": "r²SCAN with spin–orbit coupling", "program": "dft", "known_error": "In our tests on 11 semiconductors with no atom heavier than tellurium, r²SCAN's split-off energies were typically 5% under the measured ones (in Carrier and Wei, arXiv:cond-mat/0403409), while its gaps are usually too narrow, and its spin splittings have had only one test against measurement (Sakano et al., arXiv:1205.3005)."}, "notes": ["The bands, and so the gap, were made self-consistent with spin–orbit coupling, with no atom moved.", "The crystal has an inversion, which with time reversal keeps every level twofold, so no band's spins are split.", "Coordinates of k are in the reciprocal axes of the conventional cell.", "The remaining notes are on the crystal's structure and ground state.", "The gap in r²SCAN+rVV10 is typically 20 to 30% too narrow, by our tests."], "structure": {"cell": {"a": 10.733, "b": 7.766, "c": 7.928, "beta": 102.41}, "sites": [["Li", "4e", 0.0882, 0.1491, 0.2518], ["H", "4e", 0.1174, 0.6072, 0.9415], ["H", "4e", 0.1331, 0.046, 0.5718], ["H", "4e", 0.2781, 0.6681, 0.8163], ["H", "4e", 0.3204, 0.2477, 0.0391], ["H", "4e", 0.4992, 0.5667, 0.8413], ["C", "4e", 0.3343, 0.5852, 0.4265], ["C", "4e", 0.3566, 0.7471, 0.3697], ["C", "4e", 0.4162, 0.1993, 0.0498], ["C", "4e", 0.436, 0.0301, 0.9945], ["C", "4e", 0.4825, 0.6959, 0.883], ["O", "4e", 0.0947, 0.6717, 0.3523], ["O", "4e", 0.1347, 0.0155, 0.4534], ["O", "4e", 0.148, 0.1206, 0.7907], ["O", "4e", 0.1653, 0.031, 0.0886], ["S", "4e", 0.1742, 0.5218, 0.4156]], "relaxed_in": "r²SCAN+rVV10", "starting_structure": "a measured one from the Crystallography Open Database"}, "values": {"r²SCAN_gap_without_the_coupling_eV": 3.14, "r²SCAN_gap_with_the_coupling_eV": 3.14, "valence_top_at": "zone-boundary point k = (0.5, 0, 0)", "conduction_bottom_at": "zone-boundary point k = (0.5, 0, 0)", "valence_spin_splitting_meV": 0, "valence_spin_splitting_coefficient_α_eV_Å": 0, "conduction_spin_splitting_meV": 0, "conduction_spin_splitting_coefficient_α_eV_Å": 0}, "ground_state": {"method": "r²SCAN+rVV10", "program": "dft", "energy_above_hull_meV_per_atom": 151, "magnetic_order": "none"}, "notes_on_the_results": {"notes": ["Without the coupling, neither edge is a threefold level that lies clear of the other bands, so no split-off energy is given."]}, "run_times": {"this_property": ["r²SCAN single point, 2 runs (64 atoms): 10 s (18 k-points) and 15 s (60 k-points) on 16 vCPUs (AMD EPYC).", "r²SCAN single point with band energies, 3 runs (64 atoms, 18 k-points): from 14 s (bands at 22 k-points) to 30 s (bands at 68 k-points) on 16 vCPUs (AMD EPYC), summing to 63 s.", "r²SCAN+SOC single point with band energies (64 atoms, 18 k-points, with a search for the band edges over many further k-points): 33 s on 16 vCPUs (AMD EPYC).", "Together these used 32 vCPU-minutes."]}}